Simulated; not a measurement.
{"formula": "Ba6HfO8", "space_group": "Fm-3m", "property": "orbital make-up of the electronic states", "method": {"name": "r²SCAN, with Löwdin's projections of the states", "program": "our DFT code", "known_error": "In our tests on 61 crystals, our DFT code and VASP agreed within 0.05 eV on a centre and 1 point on a share nine times in ten, but another choice of orbitals often changes a share by 10 to 60% of itself, and typically moves a centre by 0.1 eV, or by 0.3 for an early metal's d and 0.7 for a metal's p."}, "notes": ["Our DFT code projects the states on free atoms' orbitals, made orthogonal by Löwdin's method, and our own script averages over energy, so counts and shares are approximate.", "A shell's centre is the mean energy of the middle 80% of its filled states, over all its element's atoms, and its marks are the means around their 10% and 90% points. Its count includes its share of the bonds, so a formally empty shell has one too.", "What a shell has below the lowest energy that is counted, as in the 2s bands of N, O and F, is left out, so its count can be short.", "Energies are from the valence-band top, and states are counted down to −12 eV, or −17 for Ba 5p. A shell may have gaps between its marks, so its centre is a mean and needn't be a level. Weight in a distant band can pull a mark far out, and the centre too.", "The shares of the highest filled and the lowest empty state are means over any states that are degenerate with them. Those within 0.3 eV can differ, since a flatter band nearby can outweigh that state.", "The rest of the states lies in shells that aren't named, such as most elements' outer s, or in no orbital, as between the atoms. At the lowest empty state it is so large that the named shells are a poor description. Most metals' empty p shells aren't projected on, so their neighbours' counts and shares take in part of that weight.", "The empty d shell of Ba is projected on for the shares, and not for the counts.", "The d shell of Ba is wide enough to take in part of the neighbours' states, so its weight in the filled states can be too high.", "These states are calculated without spin–orbit coupling, which would split Ba 5p and Hf 5d.", "The remaining notes are on the crystal's structure and ground state.", "The gap in r²SCAN is typically 20 to 30% too narrow, by our tests."], "structure": {"cell": {"a": 10.761}, "sites": [["Ba", "24d", 0, 0.25, 0.25], ["Hf", "4a", 0, 0, 0], ["O", "8c", 0.25, 0.25, 0.25], ["O", "24e", 0.1992, 0, 0]], "relaxed_in": "r²SCAN", "starting_structure": "a calculated one from the Alexandria database"}, "values": {"filled_shells": {"Ba 5p": {"electrons_per_atom": 5.9, "centre_eV": -10.96, "lower_mark_eV": -11.6, "upper_mark_eV": -10.2}, "Hf 5d": {"electrons_per_atom": 1.8, "centre_eV": -1.97, "lower_mark_eV": -3.2, "upper_mark_eV": -1.2}, "O 2p": {"electrons_per_atom": 5.3, "centre_eV": -1.14, "lower_mark_eV": -2.3, "upper_mark_eV": -0.3}}, "shares_within_0.3_eV_of_the_valence_band_top_percent": {"O 2p": 90, "Ba 5d": 3, "the rest": 6}, "shares_within_0.3_eV_of_the_conduction_band_bottom_percent": {"Ba 5d": 48, "O 2p": 14, "the rest": 38}, "shares_of_the_highest_filled_state_percent": {"O 2p": 92, "the rest": 8}, "shares_of_the_lowest_empty_state_percent": {"Ba 5d": 45, "O 2p": 12, "the rest": 43}}, "ground_state": {"method": "r²SCAN", "program": "our DFT code", "energy_above_hull_meV_per_atom": 67, "magnetic_order": "none"}, "notes_on_the_results": {"notes": ["The highest energy at which Ba 5p holds most of the states is −10.37 eV, and the next band begins 0.55 eV above that."]}, "run_times": {"this_property": ["Our DFT code, r²SCAN single point with density of states, 2 runs (15 atoms, 4×4×4 k-mesh, 9×9×9 k-mesh for the density of states): 10 to 11 s each on 16 vCPUs (AMD EPYC).", "Of these, the runs added for the analysis of the shells (methods run: r²SCAN) used 2.7 vCPU-minutes.", "Of these, the runs added for the analysis of the band edges (methods run: r²SCAN) used 2.9 vCPU-minutes.", "A calculation may also rest on runs that weren't added for it."]}}